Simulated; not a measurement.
{"formula": "Hf3Ti2Sn3", "space_group": "P6_3/mcm", "property": "Mössbauer parameters", "of": {"nucleus": "119Sn"}, "method": {"name": "r²SCAN", "program": "dft", "known_error": "In our tests its isomer shifts missed 27 measured ones by 0.12 mm/s on average, and its splittings were typically a quarter off, and too large for tin(II)."}, "notes": ["The parameters are for atoms at rest. Velocities are for the γ ray of 23.87 keV. The splitting has the sign of eQVzz, for the excited level's tabulated quadrupole moment Q of −132 mb (Stone, IAEA, INDC(NDS)-0833, 2021).", "The isomer shift is against CaSnO₃ or SnO₂, from the density at the nucleus by a straight line that is fitted to the measured shifts of 27 sites. How well it ranks similar crystals hasn't been tested.", "Spin–orbit coupling is left out, which can move the gradients at and beside Hf and Sn. In our tests it moved some heavy elements' by next to nothing, and Bi's in Bi₂Se₃ by over half."], "structure": {"cell": {"a": 8.252, "c": 5.533}, "sites": [["Hf", "6g", 0.2398, 0, 0.25], ["Ti", "4d", "1/3", "2/3", 0], ["Sn", "6g", 0.5996, 0, 0.25]], "relaxed_in": "r²SCAN", "starting_structure": "a guess, made by putting other elements into another crystal's structure, and relaxing or resizing it with learned potentials"}, "values": {"sites": {"Sn": {"isomer_shift_mm_per_s": 1.61, "quadrupole_splitting_mm_per_s": -1.02, "Vzz_1e21_V_per_m2": 11.8, "asymmetry": 0.52, "Vzz_axis": "along c"}}}, "ground_state": {"method": "r²SCAN", "program": "dft", "energy_above_hull_meV_per_atom": 0, "magnetic_order": "none"}, "notes_on_the_results": {"notes": ["By Löwdin's projections, Sn's valence shell holds 1.29 s and 3.21 p electrons, of which the p orbital along the axis of Vzz holds 0.98 electrons, and the two across it 1.11 each on average. These counts move charge from anions to cations, so they compare only between sites with like neighbours, and to about 0.03 electron. In our tests an imbalance of under 0.2 electron followed the gradient poorly. In a few test crystals an s electron was worth about +3.6 mm/s of shift, and a p electron −0.4."]}, "run_times": {"this_property": ["r²SCAN single point with electric field gradients (16 atoms, 768 k-points): 22 s on 16 vCPUs (Intel Xeon).", "r²SCAN single point with electric field gradients (16 atoms, 324 k-points): 92 s on 4 vCPUs (Intel Xeon).", "r²SCAN single point (16 atoms, 324 k-points): 2.1 min on 4 vCPUs (Intel Xeon).", "Together these used 21 vCPU-minutes."]}}